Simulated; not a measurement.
{"series": "β-Hydride elimination from X in SrX2, in the gas", "what_changes": "the ligand X", "about": "These values are gathered from the members' own records, and the series may have further members that aren't given here. A pair of members is compared in the methods that have both. The methods disagree on it if two put it in opposite orders, each by more than any stated margin, and it's otherwise too close to tell if one is within that margin. Signs are counted likewise. A percentage is null where the mean size is within the margin. Agreement between methods doesn't show that they're right.", "quantities": [{"quantity": "the reaction's enthalpy at 298 K, in kJ/mol", "methods_and_checks": ["Single points, in Gaussian bases, on PBE0-D3(BJ) structures, with shared vibrational and spin–orbit terms. CCSD(T) is in a triple-zeta basis, with MP2's correction to quadruple zeta. A member may never have been made. The check that follows covers only the members that are marked as within it. On 16 measured enthalpies of reductive elimination (of H2, CH4, SiH4 or a halogen, mostly from groups 13 and 14), ωB97M-V is off by a mean of 11 kJ/mol (3.7%), and passes the marks that were set beforehand."], "members": [{"member": "SrEt2 (X = Et)", "ωB97M-V": 86.1, "PBE0-D3(BJ)": 103.3, "r²SCAN-D4": 99.9, "ωB97M(2)": 90.6, "CCSD(T)": 91.2}, {"member": "Sr(NMe2)2 (X = NMe2, dimethylamido)", "ωB97M-V": 155.2, "PBE0-D3(BJ)": 171.6, "r²SCAN-D4": 168.5, "ωB97M(2)": 161.3, "CCSD(T)": 162.5}, {"member": "Sr(NEtMe)2 (X = NEtMe, ethylmethylamido)", "ωB97M-V": 145.2, "PBE0-D3(BJ)": 158.5, "r²SCAN-D4": 154.3, "ωB97M(2)": 152.2, "CCSD(T)": 156.3}, {"member": "Sr(NEt2)2 (X = NEt2, diethylamido)", "ωB97M-V": 151.1, "PBE0-D3(BJ)": 164.4, "r²SCAN-D4": 161.0, "ωB97M(2)": 156.7, "CCSD(T)": 162.1}, {"member": "Sr(OMe)2 (X = OMe, methoxo)", "ωB97M-V": 240.0, "PBE0-D3(BJ)": 252.7, "r²SCAN-D4": 254.3, "ωB97M(2)": 244.4, "CCSD(T)": 245.8}, {"member": "Sr(OEt)2 (X = OEt, ethoxo)", "ωB97M-V": 216.3, "PBE0-D3(BJ)": 226.3, "r²SCAN-D4": 226.4, "ωB97M(2)": 222.5, "CCSD(T)": 226.8}, {"member": "Sr(OiPr)2 (X = OiPr, isopropoxo)", "ωB97M-V": 203.2, "PBE0-D3(BJ)": 211.1, "r²SCAN-D4": 211.0, "ωB97M(2)": 211.0, "CCSD(T)": 216.9}], "agreement": {"margin": 4.0, "all methods": {"on_each_member's_sign": {"agree": 7, "disagree": 0}, "on_each_pair's_order": {"agree": 20, "disagree": 0, "too_close_to_tell": 1}}, "PBE0-D3(BJ) against ωB97M-V": {"on_each_member's_sign": {"agree": 7, "disagree": 0}, "on_each_pair's_order": {"agree": 21, "disagree": 0}, "mean_difference": 13.0, "mean_absolute_difference_as_percent_of_the_mean_size": 7.6, "mean_absolute_difference_in_changes_between_members_as_percent_of_their_mean_size": 6.3}, "r²SCAN-D4 against ωB97M-V": {"on_each_member's_sign": {"agree": 7, "disagree": 0}, "on_each_pair's_order": {"agree": 21, "disagree": 0}, "mean_difference": 11.2, "mean_absolute_difference_as_percent_of_the_mean_size": 6.5, "mean_absolute_difference_in_changes_between_members_as_percent_of_their_mean_size": 4.9}, "ωB97M(2) against ωB97M-V": {"on_each_member's_sign": {"agree": 7, "disagree": 0}, "on_each_pair's_order": {"agree": 21, "disagree": 0}, "mean_difference": 5.94, "mean_absolute_difference_as_percent_of_the_mean_size": 3.5, "mean_absolute_difference_in_changes_between_members_as_percent_of_their_mean_size": 2.4}, "CCSD(T) against ωB97M-V": {"on_each_member's_sign": {"agree": 7, "disagree": 0}, "on_each_pair's_order": {"agree": 20, "disagree": 0, "too_close_to_tell": 1}, "mean_difference": 9.21, "mean_absolute_difference_as_percent_of_the_mean_size": 5.4, "mean_absolute_difference_in_changes_between_members_as_percent_of_their_mean_size": 6.1}}}, {"quantity": "the saddle point's enthalpy over the separate reactants at 298 K, in kJ/mol", "methods_and_checks": ["Single points, in Gaussian bases, on PBE0-D3(BJ) structures, with shared vibrational and spin–orbit terms. CCSD(T) is in a triple-zeta basis, with MP2's correction to quadruple zeta. A member may never have been made. The check that follows covers only the members that are marked as within it. A check on 9 measured activation energies (of β-hydride elimination from alkyls of B, Al and Ga, and of the decay of SiH4, Si2H6 and GeH4) missed its marks, as only 5 gave a saddle in PBE0. With ωB97M-V added for such saddles, 9 of the same cases give one, and ωB97M-V is off by a mean of 10 kJ/mol (6.3%), and most on Si2H6, whose saddle lies under its products. Its changes between like molecules are 83% off, and too few are clear for a verdict."], "members": [{"member": "SrEt2 (X = Et)", "note": "In enthalpy the saddle lies below the separate products, so parting those takes more than this barrier.", "ωB97M-V": 76.0, "PBE0-D3(BJ)": 78.7, "r²SCAN-D4": 71.0, "ωB97M(2)": 80.5, "CCSD(T)": 78.6}, {"member": "Sr(NMe2)2 (X = NMe2, dimethylamido)", "note": "In enthalpy the saddle lies below the separate products, so parting those takes more than this barrier.", "ωB97M-V": 89.3, "PBE0-D3(BJ)": 101.2, "r²SCAN-D4": 93.1, "ωB97M(2)": 93.9, "CCSD(T)": 89.9}, {"member": "Sr(NEtMe)2 (X = NEtMe, ethylmethylamido)", "note": "In enthalpy the saddle lies below the separate products, so parting those takes more than this barrier.", "ωB97M-V": 82.3, "PBE0-D3(BJ)": 91.2, "r²SCAN-D4": 81.1, "ωB97M(2)": 87.7, "CCSD(T)": 85.4}, {"member": "Sr(NEt2)2 (X = NEt2, diethylamido)", "note": "In enthalpy the saddle lies below the separate products, so parting those takes more than this barrier.", "ωB97M-V": 82.0, "PBE0-D3(BJ)": 94.0, "r²SCAN-D4": 85.5, "ωB97M(2)": 87.2, "CCSD(T)": 86.1}, {"member": "Sr(OiPr)2 (X = OiPr, isopropoxo)", "note": "PBE0-D3(BJ) gave no saddle here that could be followed down to both sides, so for this barrier the structures and vibrations of the saddle and the reactants are ωB97M-V's. In enthalpy the saddle lies below the separate products, so parting those takes more than this barrier.", "ωB97M-V": 117.9, "PBE0-D3(BJ)": 124.9, "r²SCAN-D4": 119.6, "ωB97M(2)": 125.8, "CCSD(T)": 128.1}], "agreement": {"margin": 4.0, "all methods": {"on_each_member's_sign": {"agree": 5, "disagree": 0}, "on_each_pair's_order": {"agree": 8, "disagree": 0, "too_close_to_tell": 2}}, "PBE0-D3(BJ) against ωB97M-V": {"on_each_member's_sign": {"agree": 5, "disagree": 0}, "on_each_pair's_order": {"agree": 9, "disagree": 0, "too_close_to_tell": 1}, "mean_difference": 8.5, "mean_absolute_difference_as_percent_of_the_mean_size": 9.5, "mean_absolute_difference_in_changes_between_members_as_percent_of_their_mean_size": 25.8}, "r²SCAN-D4 against ωB97M-V": {"on_each_member's_sign": {"agree": 5, "disagree": 0}, "on_each_pair's_order": {"agree": 9, "disagree": 0, "too_close_to_tell": 1}, "mean_difference": 0.56, "mean_absolute_difference_as_percent_of_the_mean_size": 3.4, "mean_absolute_difference_in_changes_between_members_as_percent_of_their_mean_size": 24.5}, "ωB97M(2) against ωB97M-V": {"on_each_member's_sign": {"agree": 5, "disagree": 0}, "on_each_pair's_order": {"agree": 9, "disagree": 0, "too_close_to_tell": 1}, "mean_difference": 5.52, "mean_absolute_difference_as_percent_of_the_mean_size": 6.2, "mean_absolute_difference_in_changes_between_members_as_percent_of_their_mean_size": 8.3}, "CCSD(T) against ωB97M-V": {"on_each_member's_sign": {"agree": 5, "disagree": 0}, "on_each_pair's_order": {"agree": 8, "disagree": 0, "too_close_to_tell": 2}, "mean_difference": 4.12, "mean_absolute_difference_as_percent_of_the_mean_size": 4.6, "mean_absolute_difference_in_changes_between_members_as_percent_of_their_mean_size": 22.7}}}]}